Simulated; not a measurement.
{"step": "SiH3N(CH3)2* → SiH2N(CH3)2* + H*", "face": "Ti₅Si₃(0001)", "about": "Part of a network of reactions for the thermal atomic layer deposition of Ti5Si3 on itself. The slab was cut from the crystal at rev-vdW-DF2's lattice (a = 7.444, c = 5.105 Å), and is 7.7 Å thick, with its lowest 53% of atoms held and Si and Ti outermost. In rev-vdW-DF2 it had the lowest surface energy of 13 endings of 3 low-index faces that aren't polar, each in its smallest cell, at chemical potentials midway between those of the film's equilibria with its two neighbouring solids. It's a magnet in rev-vdW-DF2, with up to 0.3 μB on an atom, and the learned potentials that proposed its structures take no spin. In rev-vdW-DF2's tests of this slab with Cl, CO and an adatom, a finer k-mesh than the energies' moved an energy of adsorption by up to 0.005 eV (0.2%), and more held layers by 0.08 eV (3.8%), where the percentages are of those energies' mean size. The moments lie in the slab's held underside, and the calculated crystal has none. They vary by a few μB a cell with the method and the k-mesh, at little cost in energy. r²SCAN+rVV10 would make the clean slab a stronger magnet, and 10 meV an atom lower than without spin, but that state isn't used.", "method": "Plane-wave PAW DFT in our DFT code. rev-vdW-DF2 made the structures and vibrations, from starts that learned potentials proposed, and r²SCAN+rVV10, optB88-vdW and RPBE are single points on those structures. optB88-vdW is close kin to rev-vdW-DF2, so their agreement shows little, and RPBE has no dispersion, so it binds large fragments too weakly. A star marks what is adsorbed. Each fragment is alone in its cell on a clean face, where a film that grows is crowded and rough. Energies are electronic, with no zero-point energy unless they say so. The slab is Ti54Si36, with its lowest 48 atoms held, in a cell of 1.44 nm² by 25 Å, with a dipole correction. Its k-mesh is 2×2 shifted for structures and 3×3 shifted for energies, which are extrapolated from a Gaussian smearing of 0.2 eV. Each energy had a search for lower electronic states. rev-vdW-DF2's also tested for a magnet, and the other methods have spin only where it found one. Wavenumbers are with the slab held still, so by the reduced mass the stretch of a bond to one of its atoms is too low, by up to about half where that atom is much the lighter. Reactants and products are each at their lowest found, and apart, from runs that aren't among those timed here. For a metal complex that any cycle doses, a whole silane, H2, O2, O3 and N2O, that is only among the forms in which it lands from the gas. Free molecules and solids were relaxed in rev-vdW-DF2 too, in cells and meshes of their own, and each method has one cutoff for them and the slab. Atoms count as bonded within 1.22 times the sum of their covalent radii plus 0.1 Å, and hollows of different stacking aren't told apart.", "search": "The learned potential PET-MAD began 18 scans and 40 guesses with the bonds half made, and refined the lowest, which it also tried at 24 other places. Another learned potential climbed from 32 copies of the lowest tops. DFT tried 1 of the lowest paths, and a lower one may exist. Moves between sites and conformers are taken to be faster than the step. One calculator jumped between all these structures, which is the likely cause of any warning on its trajectory's energy.", "known_errors": ["Against 15 barriers of small molecules on Ru, Rh, Ir and NiAl, derived from measurements (three are those of functionals that match molecular beams, one of them RPBE), the mean absolute error was 0.41 eV (46% of the mean size) in rev-vdW-DF2, 0.50 (55%) in r²SCAN+rVV10, 0.35 (39%) in optB88-vdW and 0.16 (18%) in RPBE. On average rev-vdW-DF2 put the 7 from the gas 0.56 eV (77%) too low, the 5 splittings on the surface 0.29 eV (31%) too low and the 3 recombinations 0.28 eV (22%) too high. In rev-vdW-DF2, 29 differences between them of over 0.2 eV (0.87 on average) were 58% off, and 86% had the right sign. So rev-vdW-DF2 missed our pass mark (0.2 eV and 25%, with differences under 50% off and 85% right in sign). RPBE met it. Trends between faces are barely tested. No measured case had a halogen, a precursor or a large ligand, or was on Mo or a silicide.", "A random 162 steps were searched again on PET-MAD alone, about three times as hard and from another seed. In rev-vdW-DF2 its top was over 0.1 eV lower (about 14% of a typical barrier) in 24, and that much higher in 11. Only 10 of the lower ones were converged saddles that lead to the products, and those were at most 0.5 eV lower.", "As a test of the program alone, VASP made r²SCAN+rVV10 single points on the same structures for 1099 steps of smaller fragments without spin. Its barriers differed from our DFT code's by a mean 0.004 eV (0.6% of their mean size), and by at most 0.03."], "outcome": "The top is a saddle that was converged on DFT's forces, with a negative curvature along its mode. DFT relaxations from its two sides gave the structures before and after it. Those could stop at 0.05 eV/Å, so either may be a shelf and no true minimum.", "top_above_the_reactants_eV": {"rev-vdW-DF2": 0.34, "r²SCAN+rVV10": 0.37, "optB88-vdW": 0.38, "RPBE": 0.4, "range": "0.06 eV, 16% of their mean size (0.04 eV without RPBE)"}, "top_above_the_free_molecule_eV": {"rev-vdW-DF2": -2.71, "r²SCAN+rVV10": -2.86, "optB88-vdW": -2.59, "RPBE": -1.39, "range": "1.47 eV, 62% of their mean size (0.27 eV without RPBE)", "signs": "agree"}, "reaction_energy_eV": {"rev-vdW-DF2": -1.21, "r²SCAN+rVV10": -1.26, "optB88-vdW": -1.16, "RPBE": -1.1, "range": "0.16 eV, 14% of their mean size (0.10 eV without RPBE)", "signs": "agree"}, "rates": {"about": "By transition-state theory, at kT/h over the highest in free energy of the top and the two sides, with no tunnelling, diffusion or count of equivalent paths. Where two fragments meet, a constant is per site, and is to be multiplied by both coverages. The adsorbate's atoms vibrate harmonically on a rigid slab, with imaginary modes and those under 50 cm⁻¹ raised to that, which understates the entropy of what is loosely bound.", "°C": [200, 300, 400], "forward": {"rev-vdW-DF2_zero_point_change_to_the_top_eV": -0.08, "rev-vdW-DF2_prefactor_over_the_top_at_300_°C_per_s": "1.0e+13", "log10_rate_constant_per_s": {"rev-vdW-DF2": [10.2, 10.7, 11.1], "r²SCAN+rVV10": [9.8, 10.4, 10.9], "optB88-vdW": [9.7, 10.4, 10.8], "RPBE": [9.5, 10.2, 10.6], "range": [0.7, 0.5, 0.5], "range_without_RPBE": [0.5, 0.3, 0.3]}}, "backward": {"rev-vdW-DF2_zero_point_change_to_the_top_eV": -0.04, "rev-vdW-DF2_prefactor_over_the_top_at_300_°C_per_s": "8.9e+12", "log10_rate_constant_per_s": {"rev-vdW-DF2": [-3.1, -0.2, 1.8], "r²SCAN+rVV10": [-4.1, -1.0, 1.1], "optB88-vdW": [-3.0, -0.2, 1.8], "RPBE": [-2.6, 0.2, 2.1], "range": [1.5, 1.2, 1.0], "range_without_RPBE": [1.1, 0.8, 0.7]}}, "from_the_gas": {"about": "Of an ideal gas that is trapped at every collision, and then either leaves or takes this step, on 15 sites a nm².", "collisions_per_site_and_s_at_10_Pa": [9300.0, 8500.0, 7800.0], "log10_chance_per_collision": {"rev-vdW-DF2": [0.0, 0.0, 0.0], "r²SCAN+rVV10": [0.0, 0.0, 0.0], "optB88-vdW": [0.0, 0.0, 0.0], "RPBE": [0.0, 0.0, 0.0], "range": [0.0, 0.0, 0.0], "range_without_RPBE": [0.0, 0.0, 0.0]}}}, "in_rev-vdW-DF2": {"apart": {"SiH3N(CH3)2*": "N to 1 Ti; Si to 3 Ti; H to 1 Ti (×2)", "SiH2N(CH3)2*": "N to 1 Ti; Si to 3 Ti", "H*": "H to 3 Ti"}, "along_the_path": {"before": {"eV_against_the_top_on_the_structures_mesh": -0.32, "parting_Si10–H13_Å": 1.66, "bonded": "N to 1 Ti; Si to 3 Ti; H to 1 Ti (×2)"}, "top": {"eV_against_the_top_on_the_structures_mesh": 0.0, "parting_Si10–H13_Å": 2.0, "bonded": "N to 1 Ti; Si to 3 Ti; H to 1 Ti; H to 1 Si and 1 Ti"}, "after": {"eV_against_the_top_on_the_structures_mesh": -0.12, "parting_Si10–H13_Å": 2.13, "bonded": "N to 1 Ti; Si to 3 Ti; H to 1 Ti; H to 1 Si and 2 Ti"}}, "at_the_top": {"bonds_to_the_slab_Å": {"N5–Ti(s)": [2.23], "Si10–Ti(s)": [2.57, 2.61, 2.77], "H11–Ti(s)": [1.97], "H13–Ti(s)": [1.84], "H13–Si(s)": [1.85]}, "own_bonds_Å": {"C1–N5": 1.48, "N5–C6": 1.49, "N5–Si10": 1.86, "Si10–H11": 1.59, "Si10–H12": 1.5}, "bader_charge_e": -1.02, "bader_charges_e": {"C1": 0.29, "N5": -1.39, "C6": 0.29, "Si10": 1.48}, "work_function_eV": {"clean": 4.54, "with_it": 4.17}, "d_band_centre_of_the_bonded_atoms_when_clean_eV": 0.95, "moment_of_the_cell_μB": {"clean": 2.07, "with_it": 1.1}, "largest_move_of_a_slab_atom_Å": 0.2, "wavenumbers_cm-1": "332i 100 116 158 196 214 228 247 287 339 354 441 482 543 571 652 763 897 1008 1079 1088 1134 1152 1202 1386 1399 1415 1421 1434 1440 1450 1622 2067 2903 2908 2971 2974 3020 3032", "structure_Å": "C1 0.00 0.00 2.91; H2 0.13 -1.09 2.87; H3 -0.06 0.31 3.97; H4 0.88 0.47 2.45; N5 -1.24 0.39 2.20; C6 -2.38 -0.14 2.99; H7 -2.33 -1.24 3.01; H8 -3.34 0.15 2.55; H9 -2.33 0.23 4.03; Si10 -1.35 2.20 1.78; H11 0.17 2.68 1.79; H12 -1.83 2.81 3.07; H13 -3.16 1.63 1.13; Ti(s) -1.34 0.09 -0.01; Ti(s) -2.90 2.88 -0.20; Ti(s) 0.18 2.90 -0.17; Si(s) -3.97 0.55 -0.14"}}, "doubts": ["Some of these results are doubtful; see the notes after them."], "notes_on_the_results": {"doubts": ["SiH3N(CH3)2* has no spin in r²SCAN+rVV10, which would make the slab a stronger magnet. Its energy includes rev-vdW-DF2's change with spin less the clean slab's, of -0.01 eV.", "SiH3N(CH3)2* had the program's warning on its electronic state: unconfirmed state.", "SiH2N(CH3)2* has no spin in r²SCAN+rVV10, which would make the slab a stronger magnet. Its energy includes rev-vdW-DF2's change with spin less the clean slab's, of -0.01 eV.", "SiH2N(CH3)2* had the program's warning on its electronic state: unconfirmed state.", "H* has no spin in r²SCAN+rVV10, which would make the slab a stronger magnet. Its energy includes rev-vdW-DF2's change with spin less the clean slab's, of -0.03 eV.", "H* had the program's warning on its electronic state: changed order, unconfirmed state.", "The top has no spin in r²SCAN+rVV10, which would make the slab a stronger magnet. Its energy includes rev-vdW-DF2's change with spin less the clean slab's, of -0.01 eV.", "The top had the program's warning on its electronic state: unconfirmed state.", "On PET-MAD the molecule broke as it landed in 15 of 112 tries, so it probably also has a faster way to split than this one."]}, "run_times": ["a search for a fragment's poses with the learned potential PET-MAD (103 atoms): 1,254 s on 16 vCPUs (AMD EPYC).", "a search for a step's saddles with the learned potential PET-MAD (103 atoms): 1,917 s on 16 vCPUs (Intel Xeon).", "rev-vdW-DF2 search for a saddle and its ends in our DFT code, with the learned potential PET-MAD choosing the steps (103 atoms): 3,664 s on 16 vCPUs (Intel Xeon).", "rev-vdW-DF2 relaxation of a slab in our DFT code (90 atoms): 360 s on 16 vCPUs (AMD EPYC).", "rev-vdW-DF2 single point on a slab in our DFT code, with a search for lower electronic states, 4 runs (90 to 103 atoms): 38 to 9,352 s each on 16 vCPUs (AMD EPYC, Intel Xeon).", "r²SCAN+rVV10 single point on a slab in our DFT code, with a search for lower electronic states, 2 runs (90 to 103 atoms): 189 to 334 s each on 16 vCPUs (AMD EPYC, Intel Xeon).", "optB88-vdW single point on a slab in our DFT code, with a search for lower electronic states (90 atoms): 889 s on 16 vCPUs (AMD EPYC).", "RPBE single point on a slab in our DFT code, with a search for lower electronic states (90 atoms): 1,175 s on 16 vCPUs (AMD EPYC).", "searches for saddles and their ends with a learned potential, and not DFT (103 atoms): 53 s on one shared H100.", "rev-vdW-DF2 single point on a slab in our DFT code, with a search for lower electronic states (103 atoms): 2,759 s on 32 vCPUs (Intel Xeon).", "optB88-vdW single point on a slab in our DFT code, with a search for lower electronic states (103 atoms): 1,347 s on 32 vCPUs (Intel Xeon).", "RPBE single point on a slab in our DFT code, with a search for lower electronic states (103 atoms): 2,347 s on 32 vCPUs (Intel Xeon).", "rev-vdW-DF2 force constants of an adsorbate by finite differences in our DFT code, 3 runs (103 atoms): 1,043 to 1,825 s each on 16 vCPUs (AMD EPYC, Intel Xeon)."]}